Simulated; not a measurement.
{"material": "amorphous SiO₂/largely crystalline HfO₂ with an oxide layer of 75% Li and 25% V", "family": "dipole layers between amorphous silica and largely crystalline hafnia", "design": {"dopant": "V", "codopant": "Li", "share": 75}, "added_cations_1e14_per_cm2": {"Li": 5.44, "V": 1.81}, "method": "Learned potentials made this structure. NEP89 quenched the two films, and PET-MAD relaxed them, and then, with every mass set to 25 u, melted the middle of the stack at 5000 K, held it at 3200 K for 4.5 ps, cooled it to 1400 K in 9 ps and then to 100 K, and relaxed it. r²SCAN at 500 eV (PAW, Γ point, dipole correction) then relaxed it for up to 12 steps, towards 0.12 eV/Å. Atoms tagged 0 stayed where the potentials put them, and those tagged 2 moved as one body. The undoped stacks' and crystalline oxides' values were calculated beforehand in the DFT code, with the same PAW files. A threshold shift is the vacuum step of a blank, which is the same stack with a layer of HfO₂, less this stack's.", "check_against_measurements": "This method missed its check: for six elements, differences between mean shifts were 0.32 V off, where 0.25 was allowed and predicting no change gives 0.44. That supports a large change's direction, and not its size. The other quantities are unchecked. No measured shift was compared for Li. No measured shift was compared for V.", "limits": "There is no silicon channel, gate metal or fixed charge, and the layer was put at the interface by hand. The potentials have no explicit long-range electrostatics. PET-MAD's energies favour large dipoles more than r²SCAN's do, so it probably exaggerates differences between layers. The slab's free faces can set its gap. The melt's height is fixed by an assumed volume for each oxide, which the added thickness mostly repeats.", "note": "This is one small glass. Its step scatters from glass to glass by 0.6 to 1.2 V, depending on the layer, so only the mean of many is a prediction. A state's shares are as the DFT code divides it among the atoms, and another division would give other shares.", "zero_of_the_shifts": "The blank only adds HfO₂ to HfO₂, which should shift nothing, yet its vacuum step lies 0.26 ± 0.05 V from that of the stack with no layer, for an unknown cause. So the zero of these shifts is unsure by about that much, and those from the blank were mostly more negative than the measured ones.", "threshold_shift_of_all_cells_V": {"mean": -0.813, "standard_error": 0.087, "cells": 126, "mean_from_the_stack_with_no_layer": -0.547}, "r2SCAN": {"vacuum_step_hafnia_less_silica_eV": -0.583, "slab_gap_eV": 1.821, "highest_filled_state_shares": {"O": 0.95, "Si": 0.0, "Hf": 0.05, "Li": 0.0, "V": 0.0}, "lowest_empty_state_shares": {"O": 0.25, "Si": 0.0, "Hf": 0.04, "Li": 0.0, "V": 0.71}, "threshold_shift_V": -1.039, "largest_force_left_eV_per_angstrom": 0.45, "dopants": {"Li": {"effective_coordination_number": 2.56, "oxygen_bond_angstrom": 1.914, "share_of_its_oxygens_on_Si": 0.67, "share_of_its_oxygens_on_Hf": 0.58}, "V": {"effective_coordination_number": 3.93, "oxygen_bond_angstrom": 1.754, "share_of_its_oxygens_on_Si": 0.11, "share_of_its_oxygens_on_Hf": 0.78}}, "Si_O_Si_bridges": 43, "oxygens_on_one_Si": 10, "O_O_bonds": 0}, "structure_from_the_learned_potentials": {"cell_angstrom": [10.5, 10.5, 28.0], "elements": "O Si O Si O O O Si Si Si Si O O O O O O O Si O O O O O O O O Si Si O O O Si Si Si Si O O O O O Si O Si Si O O Si O O O Si Si Si O O Si O O O O O O O O O O Si Si O O Si O O O O Hf O Hf O Hf O O O O O O O Hf O O O O Hf O Hf Hf Hf Hf Hf O O O O O O O O Hf Hf O O O O O O O O Hf Hf O O Hf O Hf O O Hf O Hf O Hf O O Hf O Hf O Hf Hf O Hf O O O Li Li V O O O Li V Li Li O O O O Li", "tags": "1110001101110111100011001101110100101100111100011110000000010000010000011221121111111212211212212211222212111121112221121222222221121121221211221111111111111111", "positions_angstrom": [[7.919, 5.322, 12.199], [10.051, 1.884, 12.013], [6.044, 2.627, 9.365], [8.991, 2.382, 6.348], [5.299, 9.043, 7.248], [9.316, 6.219, 5.262], [5.622, 0.882, 17.166], [7.543, 0.778, 11.651], [4.609, 7.704, 7.83], [0.302, 4.55, 10.458], [5.27, 2.474, 10.786], [1.53, 4.098, 16.213], [9.418, 9.768, 7.61], [8.508, 1.725, 12.6], [7.142, 5.298, 9.736], [0.178, 5.371, 11.923], [4.18, 5.27, 9.612], [3.86, 3.095, 8.136], [1.38, 1.75, 6.707], [6.755, 5.609, 5.255], [10.246, 3.073, 10.879], [4.602, 7.787, 9.458], [10.026, 8.776, 5.261], [5.055, 3.831, 5.996], [5.646, 3.897, 11.535], [8.128, 1.291, 10.189], [8.08, 2.36, 7.702], [4.224, 6.617, 10.576], [9.372, 5.552, 12.926], [0.811, 8.854, 12.247], [10.437, 7.407, 7.46], [5.958, 1.292, 11.668], [5.292, 5.45, 5.928], [2.692, 6.386, 6.279], [2.8, 1.045, 9.449], [8.342, 5.941, 8.888], [5.676, 6.533, 11.43], [9.762, 5.434, 9.549], [0.071, 2.704, 6.621], [8.96, 0.892, 5.644], [1.761, 4.349, 9.696], [2.944, 3.262, 15.618], [9.485, 4.397, 14.065], [0.672, 9.736, 10.872], [9.948, 10.167, 6.112], [8.339, 5.241, 7.447], [8.464, 3.611, 5.429], [7.287, 1.692, 8.908], [7.6, 9.701, 11.879], [10.215, 0.441, 11.263], [3.663, 2.058, 10.518], [4.161, 2.634, 6.614], [5.199, 0.071, 7.762], [8.218, 5.172, 5.828], [0.951, 0.298, 6.109], [2.693, 2.35, 5.942], [10.4, 7.28, 5.829], [2.547, 5.174, 7.372], [3.906, 0.121, 8.741], [10.432, 8.749, 9.801], [8.208, 7.57, 8.729], [5.4, 6.366, 7.295], [3.919, 6.022, 5.245], [6.625, 0.3, 8.47], [1.715, 1.569, 8.271], [2.03, 10.464, 10.386], [4.995, 1.237, 6.636], [9.597, 8.398, 8.46], [3.162, 4.442, 8.7], [3.12, 7.67, 7.173], [1.366, 6.71, 5.428], [6.61, 5.194, 11.261], [2.292, 7.131, 14.419], [1.817, 9.775, 22.751], [1.818, 6.278, 22.755], [10.444, 6.308, 19.078], [3.907, 4.337, 18.617], [1.815, 2.775, 22.751], [9.465, 8.066, 18.698], [10.286, 8.218, 16.824], [6.771, 9.619, 17.31], [2.222, 5.315, 18.186], [2.859, 2.706, 19.09], [5.146, 6.315, 19.06], [7.321, 6.018, 15.474], [4.222, 4.528, 20.741], [9.342, 7.039, 13.649], [9.472, 4.533, 20.74], [2.968, 8.026, 22.326], [7.801, 1.883, 18.266], [0.348, 0.732, 16.873], [9.475, 8.025, 20.742], [5.347, 8.155, 17.053], [2.964, 1.026, 22.324], [6.743, 1.028, 20.938], [8.81, 7.407, 15.616], [0.382, 9.776, 21.222], [5.633, 6.277, 21.226], [4.067, 8.236, 18.598], [2.584, 5.99, 16.123], [9.468, 1.032, 20.739], [1.497, 4.528, 20.937], [9.508, 9.78, 22.69], [9.506, 2.78, 22.691], [2.978, 10.066, 18.208], [9.51, 6.277, 22.697], [6.9, 4.338, 17.473], [1.339, 9.61, 14.976], [1.331, 9.514, 17.079], [0.296, 4.522, 18.0], [6.747, 4.529, 20.935], [4.006, 3.031, 16.865], [0.207, 2.804, 19.143], [3.263, 9.569, 13.212], [4.218, 1.027, 20.741], [7.069, 6.277, 22.754], [4.259, 9.778, 22.699], [5.413, 9.724, 19.104], [8.445, 4.185, 15.809], [8.214, 1.028, 22.323], [2.567, 7.774, 17.235], [4.259, 6.275, 22.694], [8.218, 8.026, 22.325], [1.502, 8.027, 20.935], [2.964, 4.525, 22.325], [7.066, 2.779, 22.752], [6.749, 8.026, 20.937], [5.629, 2.778, 21.225], [7.068, 9.776, 22.752], [9.728, 1.19, 18.43], [7.136, 2.547, 15.766], [5.63, 9.776, 21.226], [4.38, 5.59, 16.749], [7.73, 9.067, 15.638], [0.379, 2.778, 21.222], [0.323, 9.698, 19.014], [8.216, 4.528, 22.325], [1.493, 1.027, 20.934], [4.046, 1.24, 18.634], [0.381, 6.278, 21.225], [8.38, 9.922, 18.422], [6.228, 6.22, 17.214], [4.224, 8.033, 20.744], [4.256, 2.777, 22.694], [7.786, 7.454, 17.766], [0.819, 1.114, 15.025], [6.362, 8.513, 11.181], [1.982, 8.712, 13.642], [5.45, 2.798, 19.027], [9.696, 5.652, 16.577], [3.046, 6.814, 11.565], [9.065, 8.778, 12.625], [6.552, 2.472, 17.368], [2.498, 1.278, 13.231], [2.945, 5.822, 13.106], [3.23, 4.546, 14.614], [0.624, 1.988, 13.186], [2.548, 1.906, 14.942], [9.594, 3.118, 16.97], [0.758, 3.568, 14.188]]}, "structure_after_r2SCAN": {"cell_angstrom": [10.5, 10.5, 28.0], "elements": "O Si O Si O O O Si Si Si Si O O O O O O O Si O O O O O O O O Si Si O O O Si Si Si Si O O O O O Si O Si Si O O Si O O O Si Si Si O O Si O O O O O O O O O O Si Si O O Si O O O O Hf O Hf O Hf O O O O O O O Hf O O O O Hf O Hf Hf Hf Hf Hf O O O O O O O O Hf Hf O O O O O O O O Hf Hf O O Hf O Hf O O Hf O Hf O Hf O O Hf O Hf O Hf Hf O Hf O O O Li Li V O O O Li V Li Li O O O O Li", "tags": "1110001101110111100011001101110100101100111100011110000000010000010000011221121111111212211212212211222212111121112221121222222221121121221211221111111111111111", "positions_angstrom": [[7.987, 5.353, 12.069], [10.071, 1.839, 11.971], [6.067, 2.637, 9.368], [8.991, 2.382, 6.348], [5.299, 9.043, 7.248], [9.316, 6.219, 5.262], [5.603, 0.694, 16.62], [7.512, 0.836, 11.714], [4.609, 7.704, 7.83], [0.306, 4.452, 10.356], [5.295, 2.54, 10.79], [1.82, 3.833, 15.847], [9.418, 9.768, 7.61], [8.544, 1.788, 12.587], [7.093, 5.346, 9.692], [0.285, 5.3, 11.772], [4.15, 5.274, 9.637], [3.86, 3.095, 8.136], [1.38, 1.75, 6.707], [6.755, 5.609, 5.255], [10.268, 2.962, 10.768], [4.55, 7.787, 9.436], [10.026, 8.776, 5.261], [5.055, 3.831, 5.996], [5.663, 3.953, 11.524], [8.107, 1.252, 10.218], [8.08, 2.36, 7.702], [4.234, 6.652, 10.572], [9.469, 5.519, 12.737], [1.142, 8.836, 12.128], [10.437, 7.407, 7.46], [5.947, 1.383, 11.713], [5.292, 5.45, 5.928], [2.692, 6.386, 6.279], [2.826, 1.097, 9.425], [8.342, 5.941, 8.888], [5.638, 6.545, 11.469], [9.747, 5.359, 9.502], [0.071, 2.704, 6.621], [8.96, 0.892, 5.644], [1.768, 4.258, 9.633], [3.271, 3.113, 15.186], [9.581, 4.316, 13.811], [0.724, 9.728, 10.862], [9.948, 10.167, 6.112], [8.339, 5.241, 7.447], [8.464, 3.611, 5.429], [7.295, 1.678, 8.918], [7.464, 9.8, 12.092], [10.158, 0.293, 11.392], [3.677, 2.103, 10.531], [4.161, 2.634, 6.614], [5.199, 0.071, 7.762], [8.218, 5.172, 5.828], [0.951, 0.298, 6.109], [2.693, 2.35, 5.942], [10.4, 7.28, 5.829], [2.547, 5.174, 7.372], [3.906, 0.121, 8.741], [10.474, 8.764, 9.778], [8.208, 7.57, 8.729], [5.4, 6.366, 7.295], [3.919, 6.022, 5.245], [6.625, 0.3, 8.47], [1.715, 1.569, 8.271], [1.99, 10.626, 10.408], [4.995, 1.237, 6.636], [9.597, 8.398, 8.46], [3.162, 4.442, 8.7], [3.12, 7.67, 7.173], [1.366, 6.71, 5.428], [6.612, 5.259, 11.233], [2.328, 6.876, 14.152], [2.084, 9.622, 22.359], [2.085, 6.125, 22.363], [10.765, 6.136, 18.704], [4.209, 4.185, 18.239], [2.082, 2.622, 22.36], [9.796, 7.908, 18.33], [10.605, 8.044, 16.426], [7.056, 9.647, 16.986], [2.482, 5.107, 17.803], [3.102, 2.569, 18.649], [5.424, 6.164, 18.705], [7.539, 5.909, 15.145], [4.489, 4.375, 20.35], [9.519, 7.016, 13.399], [9.738, 4.38, 20.349], [3.235, 7.873, 21.935], [7.864, 1.388, 17.346], [0.602, 0.537, 16.44], [9.742, 7.872, 20.35], [5.696, 8.058, 16.71], [3.231, 0.873, 21.932], [7.01, 0.875, 20.546], [9.034, 7.296, 15.361], [0.649, 9.623, 20.83], [5.9, 6.124, 20.834], [4.368, 8.099, 18.203], [2.839, 5.799, 15.808], [9.735, 0.879, 20.347], [1.764, 4.375, 20.545], [9.775, 9.627, 22.298], [9.773, 2.627, 22.3], [3.247, 9.877, 17.881], [9.777, 6.124, 22.305], [7.072, 4.136, 17.1], [1.989, 9.458, 14.649], [1.643, 9.34, 16.713], [0.55, 4.339, 17.655], [7.014, 4.376, 20.544], [4.368, 2.936, 16.431], [0.417, 2.61, 18.734], [3.96, 8.958, 12.929], [4.485, 0.874, 20.35], [7.336, 6.124, 22.363], [4.526, 9.625, 22.307], [5.709, 9.635, 18.716], [8.562, 4.053, 15.54], [8.48, 0.875, 21.931], [2.876, 7.598, 16.888], [4.526, 6.122, 22.303], [8.485, 7.874, 21.934], [1.769, 7.874, 20.544], [3.231, 4.372, 21.934], [7.333, 2.626, 22.361], [7.016, 7.873, 20.546], [5.896, 2.626, 20.833], [7.335, 9.623, 22.36], [9.896, 1.066, 17.904], [7.07, 2.575, 15.169], [5.897, 9.623, 20.834], [4.65, 5.492, 16.422], [8.014, 8.991, 15.329], [0.646, 2.625, 20.83], [0.638, 9.504, 18.624], [8.483, 4.375, 21.933], [1.76, 0.874, 20.543], [4.259, 1.068, 18.296], [0.648, 6.125, 20.834], [8.692, 9.729, 18.103], [6.5, 6.106, 16.886], [4.491, 7.88, 20.352], [4.523, 2.624, 22.302], [8.12, 7.248, 17.423], [1.304, 0.88, 14.635], [5.878, 8.904, 12.319], [2.46, 8.435, 13.305], [5.712, 2.577, 18.606], [9.918, 5.44, 16.272], [3.011, 6.832, 11.524], [8.951, 8.921, 12.682], [6.519, 2.27, 16.725], [2.615, 1.636, 12.648], [2.843, 5.544, 12.838], [3.533, 4.446, 14.266], [0.729, 1.978, 13.055], [2.978, 1.762, 14.451], [9.77, 2.896, 16.58], [0.678, 3.372, 14.286]]}, "run_times": ["melt and quench of 2 cells with the learned potential PET-MAD, 64 runs (160 atoms): 2,052 to 5,844 s each on 4 vCPUs (AMD EPYC, Intel Xeon).", "r²SCAN relaxation, 127 runs (160 atoms): 99 to 671 s each on 16 vCPUs (AMD EPYC, Intel Xeon).", "HSE06 single point, 4 runs (160 atoms): 463 to 882 s each on 16 vCPUs (AMD EPYC, Intel Xeon)."]}